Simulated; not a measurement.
{"formula": "CdSiP2", "space_group": "I-42d", "property": "the elastic constants, and the bulk, shear and Young's moduli", "method": {"name": "small strains, starting from the crystal as relaxed in optB88-vdW", "program": "VASP 6.6.1", "run_in": "optB88-vdW", "as_run": ["VASP strained the relaxed crystal, in optB88-vdW."], "in_general": "The cell is strained slightly along each independent direction, its atoms are relaxed, and the elastic constants are read from the stresses, in the ground state's own method and magnetic order. The moduli are Hill's means for a dense polycrystal at 0 K. They say how a perfect crystal gives at first, and nothing of when it yields or breaks. Our DFT code, VASP or ABINIT gives the forces and stresses, and our own scripts fit the constants to them. Outside our DFT code they also relax the atoms, and they correct VASP's stress for its cutoff."}, "notes": ["VASP strained the relaxed crystal, in optB88-vdW."], "structure": {"cell": {"a": 5.717, "c": 10.576}, "sites": [["Cd", "4a", 0, 0, 0], ["Si", "4b", 0, 0, 0.5], ["P", "8d", 0.2949, 0.25, 0.125]], "relaxed_in": "optB88-vdW", "starting_structure": "a calculated one from the Open Quantum Materials Database"}, "values": {"bulk_modulus_in_GPa": 76, "shear_modulus_in_GPa": 39, "Young's_modulus_in_GPa": 100}, "notes_on_the_results": {"notes": ["Elastic constants in GPa (atoms relaxed under strains of about 1%, x along a and y in the plane of a and b): C₁₁ = 116, C₁₂ = 54.5, C₁₃ = 60.5, C₃₃ = 100, C₄₄ = 53.0, C₆₆ = 49.5.", "A polycrystal, by Hill's mean: bulk modulus 75.7 GPa, shear modulus 39.0 GPa, Young's modulus 99.8 GPa, Poisson's ratio 0.28."]}, "run_times": {"this_calculation": ["The learned potential PET-OMat, finite-difference Hessian to precondition DFT's relaxation, 5 runs (8 atoms): 8 to 10 s each on 4 vCPUs (AMD EPYC), summing to 48 s.", "VASP, optB88-vdW relaxation in a fixed cell for the elastic constants, 5 runs (8 atoms, 5×5×5 k-mesh): from 49 s to 2.9 min (both of those: 2 steps) on 16 vCPUs, summing to 10 min.", "Together these used 2.9 vCPU-hours."]}}